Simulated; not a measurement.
{"formula": "HgRhF6", "space_group": "R-3", "property": "effective masses", "method": {"name": "r²SCAN without spin–orbit coupling or phonons, as the bare bands' conductivity masses, averaged over each edge's carriers at 300 K", "program": "The DFT code and BoltzTraP2 26.3.1", "known_error": "We have no test on magnets or on bands as narrow as its electrons' and holes', whose masses depend strongly on the functional, and whose real carriers often hop as small polarons."}, "notes": ["A carrier's mass is the harmonic mean over directions.", "The distance to the next band is the least at one k-point, among the states within 0.1 eV of the edge.", "The masses are averaged over magnetic domains.", "Spin–orbit coupling on its heavy atoms can change the masses markedly.", "The moments are held in their order, which a real crystal may have lost at 300 K. Another order, even of nearly the same energy, can halve or double a heavy mass.", "The remaining notes are on the crystal's structure and ground state.", "The magnetic orders were compared without spin–orbit coupling, which is strong on Rh, and can change which is lowest.", "r²SCAN can choose the wrong magnetic order, or give one to a crystal that really has none."], "caution": "Some of these results are doubtful; see the notes after them.", "structure": {"cell": {"a": 5.146, "c": 14.646}, "sites": [["Hg", "3a", 0, 0, 0], ["Rh", "3b", 0, 0, 0.5], ["F", "18f", 0.0202, 0.3784, 0.0899]], "relaxed_in": "r²SCAN", "starting_structure": "a calculated one from the Materials Project"}, "values": {"electron_mass_mₑ": 16, "electron_masses_by_direction_mₑ": {"in the ab plane": 27, "along c": 9.1}, "electron_density_of_states_mass_mₑ": 12, "effective_density_of_conduction_states_at_300_K_per_cm3": 1e+21, "distance_to_the_next_conduction_band_of_its_spin_eV": 1.59, "hole_mass_mₑ": 11, "hole_masses_by_direction_mₑ": {"in the ab plane": 10, "along c": 12}, "hole_density_of_states_mass_mₑ": 16, "effective_density_of_valence_states_at_300_K_per_cm3": 1.7e+21, "distance_to_the_next_valence_band_of_its_spin_eV": 0.0}, "ground_state": {"method": "r²SCAN", "program": "dft", "energy_above_hull_meV_per_atom": 0, "magnetic_order": "antiferromagnetic", "kind_of_order_is_decided_in_this_method": false}, "notes_on_the_results": {"notes": ["The gap of these bands, 0.37 eV, is well under HSE06's, 2.15, so their edges may be other states than the real ones, or have other shapes.", "The magnetic cell is twice as large as the crystal's primitive cell. That folds the bands, so the next band can be the same one, brought from another wavevector.", "The remaining notes are on the crystal's structure and ground state.", "The magnetic order is undecided, since the lowest states are too close to rank with confidence.", "The gap depends on the order: in r²SCAN and on the same k-points, another state, with a net moment of 1.0 μB per formula unit, has a gap that is 0.10 eV narrower.", "Without a U, the gap in r²SCAN of a compound with moments on an open d shell can be several times too narrow."]}, "run_times": {"this_property": ["r²SCAN single point with band energies, 5 runs (16 atoms, 256 k-points, spin-polarised): from 21 s (bands at 129 k-points) to 43 s (bands at 320 k-points) on 16 vCPUs (AMD EPYC), summing to 3.0 min.", "BoltzTraP2, band interpolation and Boltzmann transport (16 atoms, 10 bands, 509 irreducible k-points): 8 s on 4 vCPUs (AMD EPYC).", "Together these used 48 vCPU-minutes."]}}